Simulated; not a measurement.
{"step": "MoCp(CO)2* → Mo(CO)2* + (Cp)*", "covered_by": "O*, 20 in the cell, or 11.4 a nm²", "abbreviations": {"Cp": "cyclopentadienyl, C5H5"}, "face": "Mo(110)", "about": "Part of a network of reactions for the thermal atomic layer deposition of Mo on itself. The slab was cut from the crystal at rev-vdW-DF2's lattice (a = 3.149 Å), and is 6.7 Å thick, with its lowest 50% of atoms held. In rev-vdW-DF2's tests of this slab with Cl, CO and an adatom, a finer k-mesh than the energies' moved an energy of adsorption by up to 0.03 eV (1.5%), a wider cell (where the site was the same) by 0.02 eV (0.8%), and more held layers by 0.02 eV (0.9%), where the percentages are of those energies' mean size. ", "method": "Plane-wave PAW DFT in our DFT code. rev-vdW-DF2 made the structures and vibrations, from starts that learned potentials proposed, and r²SCAN+rVV10, optB88-vdW and RPBE are single points on those structures. optB88-vdW is close kin to rev-vdW-DF2, so their agreement shows little. RPBE has no dispersion, so it binds large fragments too weakly, to the slab and to each other. A star marks what is adsorbed. Energies are electronic, with no zero-point energy unless they say so. PET-MAD ran with D3 dispersion. The slab is Mo100, with its lowest 50 atoms held, in a cell of 1.75 nm² by 25 Å, with a dipole correction. Its k-mesh is 2×2 shifted for structures and 3×3 for energies, which are extrapolated from a Gaussian smearing of 0.2 eV. Each energy had a search for lower electronic states. rev-vdW-DF2's also tested for a magnet, and the other methods have spin only where it found one. In a bond or a structure the slab's atoms are marked (s) and the layer's (l), and z is from the slab's highest atom under the layer alone. Atoms count as bonded within 1.22 times the sum of their covalent radii plus 0.1 Å, and hollows of different stacking aren't told apart. Wavenumbers are with the slab held still, so by the reduced mass the stretch of a bond to one of its atoms is too low, by up to about half where that atom is much the lighter. The layer is held still too, so the stretch of a heavy atom's bond to one of its light atoms can be several times too low. The layer's copies are spectators, and whatever the equation names is added to them. Every structure has that same count, which stay whole on the slab but are arranged anew, and its energy is taken against the layer alone, as its own search arranged it, which needn't be the lowest way. What is added can squeeze the spectators into the rest of a small cell, which can cost more than on a wide face at this coverage. Only a metal atom that is added, bare or in a complex, may bond to spectators, and not if one of its ligands is their like. Any other bond to one counts as another species, and so as another step. Whether such a layer would form, or last at a process's temperature, isn't tested here. Each reactant and product is at its lowest found, in a cell of its own with the whole layer.", "the_layer_alone_in_rev-vdW-DF2": {"copies_by_their_bonds": {"O to 3 Mo": 16, "O to 4 Mo": 4}}, "search": "The learned potential PET-MAD began 32 scans, tried tops in 128 further arrangements of the spectators, and refined the lowest. Another search began from a low pose of MoCp(CO)2* that DFT had relaxed. DFT tried only the lowest few paths, and a lower one may exist. Moves between sites, of the spectators too, are taken to be faster than the step.", "known_errors": ["Against 15 barriers of small molecules on Ru, Rh, Ir and NiAl, derived from measurements (three are those of functionals that match molecular beams, one of them RPBE), the mean absolute error was 0.41 eV (46% of the mean size) in rev-vdW-DF2, 0.50 (55%) in r²SCAN+rVV10, 0.35 (39%) in optB88-vdW and 0.16 (18%) in RPBE. On average rev-vdW-DF2 put the 7 from the gas 0.56 eV (77%) too low, the 5 splittings on the surface 0.29 eV (31%) too low and the 3 recombinations 0.28 eV (22%) too high. In rev-vdW-DF2, 29 differences between them of over 0.2 eV (0.87 on average) were 58% off, and 86% had the right sign. So rev-vdW-DF2 missed our pass mark (0.2 eV and 25%, with differences under 50% off and 85% right in sign). RPBE met it. Trends between faces are barely tested. No measured case had a halogen, a precursor or a large ligand, or was on Mo or a silicide.", "In all 26 whole reactions that were checked against tabulated enthalpies (of metal halides, carbonyls and RuO₄), all four methods put the way from the gaseous precursor to the film too far uphill, by a mean 1.6 to 1.9 eV a molecule (47% to 57% of the mean size). Their spread doesn't show this error, and how it's shared among the steps is unknown.", "That check is of clean faces. Among spectators only two values were checked, water's binding among O on Ru and CO's barrier to burning among O on Rh (with 0.44 of a layer, against the measured 0.5), and the mean absolute error was 0.18 eV (20% of the mean size) in rev-vdW-DF2, 0.33 (37%) in r²SCAN+rVV10, 0.18 (21%) in optB88-vdW and 0.27 (30%) in RPBE. These are too few for a pass.", "A lower arrangement may exist. A fragment that is no step's reactant has seldom had such a start.", "Of 161 random states and tops on covered faces, a search twice as long from another seed found one lower by over 0.1 eV for 29 (18%), by 1.12 eV at most, and only a higher one for 25. It found one for 1 of the 2 that had none.", "In 14 random cases with no spin in the narrower cells, VASP's r²SCAN+rVV10 gave the saddles' heights over their two ends within 0.008 eV of this program's on average (1.0% of their mean size), and 0.04 eV at worst."], "outcome": "The top is a saddle that was converged on DFT's forces, with a negative curvature along its mode. DFT relaxations from its two sides gave the structures before and after it. Those could stop at 0.05 eV/Å, so either may be a shelf and no true minimum. The saddle's mode hardly changes the reacting Mo–C distance, so it's mainly another motion, such as a turn, a slide or an approach to the slab.", "top_above_the_reactants_eV": {"covered": {"rev-vdW-DF2": 3.18, "r²SCAN+rVV10": 3.4, "optB88-vdW": 2.8, "RPBE": 3.01, "range": "0.60 eV, 19% of their mean size (0.60 eV without RPBE)"}, "clean": {"rev-vdW-DF2": 1.7, "r²SCAN+rVV10": 1.82, "optB88-vdW": 1.77, "RPBE": 2.12}}, "top_above_the_products_eV": {"covered": {"rev-vdW-DF2": 1.37, "r²SCAN+rVV10": 1.61, "optB88-vdW": 1.23, "RPBE": 0.82, "range": "0.79 eV, 63% of their mean size (0.38 eV without RPBE)"}, "clean": {"rev-vdW-DF2": 1.1, "r²SCAN+rVV10": 1.2, "optB88-vdW": 1.06, "RPBE": 1.25}}, "reaction_energy_eV": {"covered": {"rev-vdW-DF2": 1.81, "r²SCAN+rVV10": 1.8, "optB88-vdW": 1.58, "RPBE": 2.18, "range": "0.60 eV, 33% of their mean size (0.23 eV without RPBE)", "signs": "agree"}, "clean": {"rev-vdW-DF2": 0.6, "r²SCAN+rVV10": 0.62, "optB88-vdW": 0.7, "RPBE": 0.88}}, "rise_of_the_top_from_the_clean_face_eV": {"rev-vdW-DF2": 3.2, "r²SCAN+rVV10": 3.34, "optB88-vdW": 2.76, "RPBE": 2.76, "range": "0.58 eV, 19% of their mean size (0.58 eV without RPBE)", "signs": "agree"}, "rates": {"about": "By transition-state theory, at kT/h over the highest in free energy of the top and the two sides, with no tunnelling, diffusion or count of equivalent paths. Where two fragments meet, a constant is per site, and is to be multiplied by both coverages. The adsorbate's atoms vibrate harmonically on a rigid slab, with imaginary modes and those under 50 cm⁻¹ raised to that, which understates the entropy of what is loosely bound. They leave out the layer's own vibrations and the entropy of its arrangements.", "°C": [200, 300, 400], "forward": {"rev-vdW-DF2_zero_point_change_to_the_top_eV": -0.02, "rev-vdW-DF2_prefactor_over_the_top_at_300_°C_per_s": "1.5e+14", "log10_rate_constant_per_s": {"rev-vdW-DF2": [-19.6, -13.6, -9.4], "r²SCAN+rVV10": [-22.0, -15.6, -11.1], "optB88-vdW": [-15.6, -10.3, -6.6], "RPBE": [-17.8, -12.2, -8.2], "range": [6.4, 5.3, 4.5], "range_without_RPBE": [6.4, 5.3, 4.5]}}, "backward": {"rev-vdW-DF2_zero_point_change_to_the_top_eV": -0.01, "rev-vdW-DF2_prefactor_over_the_top_at_300_°C_per_s": "1.5e+13", "log10_rate_constant_per_s": {"rev-vdW-DF2": [-1.4, 1.2, 3.0], "r²SCAN+rVV10": [-3.9, -0.9, 1.2], "optB88-vdW": [0.1, 2.4, 4.1], "RPBE": [4.4, 6.0, 7.1], "range": [8.3, 6.9, 5.9], "range_without_RPBE": [4.0, 3.3, 2.9]}}}, "in_rev-vdW-DF2": {"apart": {"MoCp(CO)2*": "Mo to 4 Mo; C to 3 Mo (×2); O to 2 Mo; O to 1 Mo; Mo to a spectator's O", "Mo(CO)2*": "Mo to 4 Mo; C to 2 Mo; O to 1 Mo; Mo to a spectator's O (×2)", "(Cp)*": "C to 1 Mo (×5)"}, "along_the_path": {"before": {"eV_against_the_top_on_the_structures_mesh": -0.74, "parting_Mo1–C6_Å": 2.47, "bonded": "Mo to 4 Mo; C to 1 Mo; Mo to a spectator's O (×2)"}, "top": {"eV_against_the_top_on_the_structures_mesh": 0.0, "parting_Mo1–C6_Å": 3.19, "bonded": "Mo to 4 Mo; C to 1 Mo (×3); Mo to a spectator's O (×2)"}, "after": {"eV_against_the_top_on_the_structures_mesh": -0.51, "parting_Mo1–C6_Å": 3.47, "bonded": "Mo to 4 Mo; C to 1 Mo (×5); Mo to a spectator's O (×2)"}}, "at_the_top": {"bonds_to_the_slab_Å": {"Mo1–Mo(s)": [2.6, 2.65, 2.96, 2.98], "C2–Mo(s)": [2.35], "C4–Mo(s)": [2.5], "C10–Mo(s)": [2.65]}, "own_bonds_Å": {"C2–C4": 1.44, "C4–C6": 1.42, "C6–C8": 1.42, "C2–C10": 1.43, "C8–C10": 1.41, "Mo1–C12": 2.0, "C12–O13": 1.16, "Mo1–C14": 2.01, "C14–O15": 1.16}, "bader_charge_e": 0.21, "bader_charges_e": {"Mo1": 0.99, "C2": -0.18, "C4": -0.14, "C6": -0.07, "C8": -0.04, "C10": -0.08, "C12": 0.75, "O13": -1.08, "C14": 0.76, "O15": -1.08}, "work_function_eV": {"the_layer_alone": 6.07, "with_it": 5.6}, "wavenumbers_cm-1": "58i 61 68 77 92 95 108 144 157 161 179 212 285 383 415 436 468 471 536 557 571 759 801 810 824 864 880 905 986 1011 1040 1061 1115 1240 1318 1334 1412 1420 1923 1956 3027 3124 3129 3162 3174", "to_the_nearest_spectators_Å": ["Mo1–O(l) 2.18", "Mo1–O(l) 2.20", "H5–O(l) 2.25"], "structure_Å": "Mo1 0.00 0.00 1.93; C2 -4.39 -2.52 2.67; H3 -5.18 -3.27 2.62; C4 -2.99 -2.81 2.79; H5 -2.53 -3.79 2.73; C6 -2.36 -1.64 3.31; H7 -1.30 -1.58 3.58; C8 -3.34 -0.63 3.47; H9 -3.17 0.39 3.80; C10 -4.59 -1.17 3.08; H11 -5.54 -0.66 3.15; C12 -0.38 1.81 2.71; O13 -0.58 2.81 3.25; C14 1.81 0.21 2.78; O15 2.80 0.38 3.35; Mo(s) 1.87 -1.18 -0.03; Mo(s) 1.08 1.42 0.05; Mo(s) -0.87 -1.22 -0.25; Mo(s) -1.60 1.53 -0.06; Mo(s) -3.56 -1.59 0.68; O(l) 0.32 -2.03 1.21; O(l) -2.01 -0.15 1.06; O(l) -1.32 -4.77 1.11"}}, "notes": ["Some of the clean face's values are from a cell of another width."], "notes_on_the_results": {"doubts": ["The top, with the layer, moves an atom of the slab by about 0.93 Å, so it doesn't simply lie on the face as that was cut."]}, "run_times": ["a search for a fragment's layers with the learned potential PET-MAD (137 atoms): 3,365 s on 16 vCPUs (AMD EPYC).", "anneals by molecular dynamics, and relaxations with a learned potential, and not DFT (120 atoms): 127 s on one shared H100.", "relaxations with a learned potential, and not DFT (120 atoms): 2 s on one shared H100.", "rev-vdW-DF2 relaxation of a slab in our DFT code, 5 runs (120 atoms): 97 to 352 s each on 16 vCPUs (AMD EPYC).", "rev-vdW-DF2 single point on a slab in our DFT code, with a search for lower electronic states, 3 runs (120 atoms): 42 to 709 s each on 16 vCPUs (AMD EPYC).", "a search for a fragment's poses with the learned potential PET-MAD (115 atoms): 828 s on 16 vCPUs (AMD EPYC).", "a search for a step's saddles with the learned potential PET-MAD, 3 runs (115 to 135 atoms): 5,326 to 7,257 s each on 16 vCPUs (AMD EPYC, Intel Xeon).", "a search for a fragment's poses among spectators with the learned potential PET-MAD (135 atoms): 538 s on 16 vCPUs (AMD EPYC).", "rev-vdW-DF2 search for a saddle and its ends in our DFT code, with the learned potential PET-MAD choosing the steps, 2 runs (135 atoms): 1,580 to 2,903 s each on 16 vCPUs (AMD EPYC).", "r²SCAN+rVV10 single point on a slab in our DFT code, with a search for lower electronic states, 2 runs (120 to 135 atoms): 326 to 392 s each on 16 vCPUs (AMD EPYC).", "optB88-vdW single point on a slab in our DFT code, with a search for lower electronic states, 2 runs (120 to 135 atoms): 104 to 171 s each on 16 vCPUs (AMD EPYC, Intel Xeon).", "RPBE single point on a slab in our DFT code, with a search for lower electronic states, 2 runs (120 to 135 atoms): 114 to 236 s each on 16 vCPUs (AMD EPYC, Intel Xeon).", "a run of our DFT code that needed more memory (135 atoms): 426 s on 16 vCPUs (AMD EPYC).", "rev-vdW-DF2 single point on a slab in our DFT code, with a search for lower electronic states (135 atoms): 541 s on 32 vCPUs (AMD EPYC).", "rev-vdW-DF2 force constants of an adsorbate by finite differences in our DFT code, 3 runs (135 atoms): 1,316 to 3,669 s each on 16 vCPUs (AMD EPYC, Intel Xeon)."]}